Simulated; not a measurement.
{"title": "Dissociative adsorption, on bare hexagonal La₂O₃(0001): SiMe₃(NMe₂) dissociates at its bond to NMe₂", "sort": "dissociative adsorption", "process": "Steps of this sort occur in an inhibitor's adsorption for area-selective deposition. These molecules and this surface are one of many combinations that were calculated for comparison, and need not be a working process.", "equation": "SiMe₃(NMe₂) → SiMe₃* + NMe₂*", "notation": "A star marks what is bound to the surface. Me is methyl and NMe₂ is dimethylamido.", "surface": "bare hexagonal La₂O₃(0001)", "molecules": ["SiMe₃(NMe₂), (dimethylamino)trimethylsilane (DMATMS)"], "series": [{"series": "on several surfaces: SiMe₃(NMe₂) dissociates at its bond to NMe₂", "what_changes": "the surface", "here": "bare hexagonal La₂O₃(0001)"}], "method": {"slab": "The slab was cut from the bulk crystal, with 2 layers of five planes, of which the lowest is held. Its back is bare and relaxed. The cell has r²SCAN+rVV10's own lattice constants. For this record DFT relaxed all but the 45 held atoms of the slab's 90 (La₃₆O₅₄), in a periodic cell of 11.79 by 11.79 Å at 120° (1.20 nm²) that is 30 Å high.", "dft": "Plane-wave PAW DFT in our DFT code, with a cutoff of 540 eV (around which the plane waves fade out), the Γ point alone, Gaussian smearing of 0.01 eV and a dipole correction. Each gas is one molecule in a box, at the same cutoff. Structures were converged on r²SCAN+rVV10's own forces, to 0.03 eV/Å unless a doubt says otherwise, by our optimiser, in which a learned potential only chooses the next point. Each energy is then a single point with a search for lower electronic states, magnetic ones included. The values in HSE06-D3(BJ), rev-vdW-DF2, RPBE and ωB97M-V are such single points on r²SCAN+rVV10's structures, and not those methods' own minima or saddles. RPBE has no dispersion term, so can put a state that dispersion binds, as it does a large adsorbed molecule, far too high.", "search": "Paths were searched with the potential PET-MAD (PET-MAD-S 1.6, learned from r²SCAN without spin), with D3(BJ) added. From 2 choices of reacting atoms it relaxed 202 poses with the bonds half made, tried to climb from 16 of them to saddles, and drove the bonds from 20 other starts, and found 18 paths, repeats included. The choices were of these sorts: with the molecule's Si brought to an O atom bonded to three La, and its N to a La atom bonded to six O, across the bond between those; with the molecule's Si brought to an O atom bonded to six La, and its N to a La atom bonded to six O, across the bond between those. A second learned potential made 133 further searches for saddles and relaxed 200 poses of the adsorbed gas. The path that is given began as the second potential's proposal. 4 of the lowest paths were then tried in DFT. The record gives one that runs downhill from the gas if there is one, and otherwise the lowest, preferring those without side reactions. A lower path, or another reaction altogether, may exist. Any barrier between the gas and the path's start wasn't searched for in DFT.", "warnings": "The optimiser's points go through the program's interface for dynamics, which can warn of a trajectory's energy whenever the search jumps to an unrelated structure. A real change of electronic state at a given structure shows against its single point, and is then listed as a doubt."}, "known_errors": ["This sort of step missed our check against measurements. Against 2 measured activation energies of water's and methanol's sticking on Si(001), with zero-point terms added, r²SCAN+rVV10 was off by 0.45 eV on average (123% of their mean size), and too low in each. On the same structures the error was 0.27 eV (74%) in HSE06-D3(BJ), 0.33 eV (92%) in rev-vdW-DF2, 0.15 eV (40%) in RPBE. An apparent activation energy of sticking is only a rough measure of the saddle's energy from the gas. No precursor was checked.", "In 97 random steps of this kind, searched with one potential, a second search with twice the tries found a path more than 0.1 eV lower, or one with no barrier, in 16, where barriers averaged 0.9 eV. Three slower ones hadn't ended, and neither search can find a mechanism that wasn't among its routes.", "On our structures, mostly of non-metals, VASP's single points repeated 133 of r²SCAN+rVV10's barriers to 0.008 eV on average (1% of their mean size), and 159 reaction energies to 0.012 eV (1%). A finer k-mesh moved such values by under 0.01 eV on average (under 1%), and by 0.17 eV at most.", "Energies are electronic ones, extrapolated to no smearing, with no zero-point, thermal or entropy terms and no spin–orbit coupling. They hold for this slab and coverage, and the slab's size wasn't varied for this case."], "reacting_bonds": {"site_and_mechanism": "with the molecule's Si brought to an O atom bonded to three La, and its N to a La atom bonded to six O, across the bond between those", "bonds_to_form": ["Si91–O90", "N105–La78"], "bonds_to_break": ["Si91–N105"], "bonds_free_to_break_or_stay": ["O90–La78"]}, "outcome": "No saddle was found, and the barrier is unknown. The path ran downhill, but from a shallow minimum 0.59 eV above the adsorbed complex, and the way there wasn't calculated. So from that complex this path needs at least that much.", "values": [{"quantity": "barrier", "definition": "No saddle was found, in r²SCAN+rVV10. The other methods didn't test that.", "eV": null}, {"quantity": "adsorption energy", "definition": "The energy of the adsorbed complex less that of the reactants apart. It's negative where the gas binds, before it reacts. Only places near the reacting sites were searched.", "eV": {"r²SCAN+rVV10": -0.95, "HSE06-D3(BJ)": -1.2, "rev-vdW-DF2": -0.78, "RPBE": 0.39, "ωB97M-V": -1.0}, "agreement": "The slab's 4 methods with dispersion agree on the sign, and span 0.42 eV, or 44% of r²SCAN+rVV10's value. RPBE, without dispersion, has the opposite sign to r²SCAN+rVV10."}, {"quantity": "reaction energy", "definition": "The energy of the path's end less that of the reactants apart. It's negative where the step releases energy. The product is the minimum in which this path ends, and may not be the lowest.", "eV": {"r²SCAN+rVV10": -1.15, "HSE06-D3(BJ)": -1.53, "rev-vdW-DF2": -0.86, "RPBE": 0.62, "ωB97M-V": -1.14}, "agreement": "The slab's 4 methods with dispersion agree on the sign, and span 0.67 eV, or 58% of r²SCAN+rVV10's value. RPBE, without dispersion, has the opposite sign to r²SCAN+rVV10."}, {"quantity": "reaction energy to the lowest product found", "definition": "The same equation's energy, to the lowest product of a separate search over sites and conformers, which a learned potential proposed and DFT relaxed. No path to that product was calculated. This case's series take this value. Its route or site, before it relaxed: with the molecule's Si brought to an O atom bonded to three La, and its N to a La atom bonded to six O, across the bond between those. In it La78 is bonded to O86, O87, N105, O90, O69 and O72; O90 is bonded to Si91, La78, La79 and La81; Si91 is bonded to O90, C100, C92 and C96; N105 is bonded to C106, C104, La78 and La75.", "eV": {"r²SCAN+rVV10": -1.2, "HSE06-D3(BJ)": -1.55, "rev-vdW-DF2": -0.88, "RPBE": 0.63, "ωB97M-V": -1.19}, "agreement": "The slab's 4 methods with dispersion agree on the sign, and span 0.67 eV, or 56% of r²SCAN+rVV10's value. RPBE, without dispersion, has the opposite sign to r²SCAN+rVV10."}], "notes": ["DFT's first path began at -0.36 eV from the reactants apart in r²SCAN+rVV10, had no saddle, and left the barrier unknown. It then tried the proposed paths that have saddles. That gave a path whose saddles and end reach -0.20 eV, and whose last energy, with any further reactions, is -1.15 eV. It was less sound or not clearly better, so this record gives the first. The first's last energy is -1.15 eV."], "states": {"about": "All of these are r²SCAN+rVV10's, unless a key names another method. An atom's number is its place in the cell, and a bonded neighbour is any atom within about 1.3 times the sum of the covalent radii, which at a saddle can be a mere contact. Energies count from the surface before the step, with any arriving gas far away. A slab's gap and edges are those of the whole thin slab at its k-points, surface states and underside included, so they aren't the material's own. Where a molecule has no bound empty level, its LUMO is a state of its box. The dipole is the whole cell's, and is positive where its positive end is on top.", "in_order": [{"state": "the surface before the step", "is": "a minimum", "lengths_Å": {"O90–La78": 2.35}, "bonded_neighbours_Å": {"La78": "O87 2.35, O90 2.35, O86 2.35, O69 2.72, O70 2.72, O72 2.72", "O90": "La79 2.35, La78 2.35, La81 2.35"}, "bader_charges_e": {"La78": 2.09, "O90": -1.38}, "gap_eV": {"r²SCAN+rVV10": 4.46, "HSE06-D3(BJ)": 5.39}, "band_edges_from_the_vacuum_eV": {"r²SCAN+rVV10": {"highest_filled": -5.81, "lowest_empty": -1.34}, "HSE06-D3(BJ)": {"highest_filled": -6.44, "lowest_empty": -1.05}}, "dipole_e_Å": 0.01}, {"state": "the arriving gas", "is": "a molecule of SiC₅H₁₅N", "lengths_Å": {"Si91–N105": 1.73}, "bonded_neighbours_Å": {"Si91": "N105 1.73, C96 1.87, C92 1.87, C100 1.88", "N105": "C106 1.45, C104 1.45, Si91 1.73"}, "bader_charges_e": {"Si91": 3.02, "N105": -1.51}, "homo_lumo_gap_eV": {"r²SCAN+rVV10": 4.76, "HSE06-D3(BJ)": 5.13}}, {"state": "the adsorbed complex", "is": "a minimum off the path, the lowest that was found with the gas whole, which may lie at another site", "energy_eV": -0.95, "lengths_Å": {"Si91–N105": 1.78, "N105–La78": 2.9, "H94–La75": 2.83}, "bonded_neighbours_Å": {"La75": "O84 2.34, O87 2.34, O83 2.36, O66 2.70, O69 2.72, O67 2.73", "La78": "O87 2.34, O86 2.34, O90 2.36, O69 2.78, O72 2.83, O70 2.85, N105 2.90", "Si91": "N105 1.78, C96 1.86, C92 1.87, C100 1.87", "H94": "C92 1.10", "N105": "C104 1.47, C106 1.47, Si91 1.78, La78 2.90"}, "bader_charges_e": {"La75": 2.08, "La78": 2.09, "Si91": 3.0, "H94": 0.03, "N105": -1.47, "sum over the atoms from the gas": -0.02}, "gap_eV": {"r²SCAN+rVV10": 4.46, "HSE06-D3(BJ)": 5.22}, "dipole_e_Å": 0.32}, {"state": "the path's start", "is": "a minimum", "energy_eV": -0.36, "lengths_Å": {"Si91–O90": 1.71, "N105–La78": 2.54, "Si91–N105": 2.18, "O90–La78": 2.55}, "other_bonds_since_the_reactants": "La60–O87, La81–C96 and La81–H99 formed"}, {"state": "the path's end", "is": "a minimum", "energy_eV": -1.15, "lengths_Å": {"Si91–O90": 1.66, "N105–La78": 2.54, "Si91–N105": 4.23, "O90–La78": 2.63}, "bonded_neighbours_Å": {"La78": "O86 2.29, O87 2.32, O90 2.63, O69 2.71, O72 2.83, O70 3.02, N105 2.54", "O90": "Si91 1.66, La79 2.62, La78 2.63, La81 2.64", "Si91": "O90 1.66, C100 1.87, C92 1.87, C96 1.87", "N105": "C106 1.44, C104 1.46, La78 2.54, La75 2.86"}, "bader_charges_e": {"La78": 2.09, "O90": -1.6, "Si91": 3.04, "N105": -1.19, "sum over the atoms from the gas": 0.09}, "gap_eV": {"r²SCAN+rVV10": 3.3, "HSE06-D3(BJ)": 4.15}, "dipole_e_Å": 0.08, "other_bonds_since_the_reactants": "La60–O87, La75–N105 and La75–C106 formed"}]}, "structures": {"about": "Positions in Å of the reacting groups and the atoms that hold them, with the vacuum along +z. The slab is periodic in its plane, so two bonded atoms may be printed a cell apart. The minima and saddles are r²SCAN+rVV10's.", "the path's start": "O69 -0.08 6.62 14.09; O70 2.26 10.23 14.24; O72 4.00 6.97 14.27; La75 -2.02 7.85 15.57; La78 1.95 7.93 15.70; La79 3.95 11.36 15.70; La81 5.94 7.93 15.68; O86 1.95 5.63 16.13; O87 -0.07 9.09 15.66; O90 3.97 9.06 16.78; Si91 3.98 8.52 18.41; C92 3.81 6.65 18.75; H93 3.07 6.14 18.12; H94 4.77 6.15 18.64; H95 3.47 6.51 19.78; C96 5.95 8.47 18.63; H97 6.06 8.21 19.69; H98 6.47 9.42 18.50; H99 6.57 7.69 18.15; C100 3.78 9.77 19.82; H101 4.68 9.82 20.44; H102 2.94 9.52 20.48; H103 3.59 10.77 19.44; C104 0.97 7.66 18.94; N105 1.81 8.55 18.16; C106 1.26 9.88 18.31; H107 1.03 7.86 20.03; H108 1.24 6.61 18.79; H109 -0.09 7.77 18.67; H110 1.83 10.63 17.74; H111 1.25 10.23 19.35; H112 0.21 9.92 17.98", "the path's end": "O69 -0.01 6.58 14.19; O70 2.32 10.35 14.17; O72 4.02 6.90 14.26; La75 -1.95 7.84 15.75; La78 1.80 7.83 15.76; La79 3.92 11.41 15.65; La81 5.98 7.88 15.63; O86 2.02 5.59 16.19; O87 -0.03 9.20 15.37; O90 3.90 9.05 16.77; Si91 4.00 9.08 18.43; C92 3.89 7.33 19.06; H93 2.95 6.85 18.75; H94 4.71 6.71 18.68; H95 3.93 7.29 20.15; C96 5.63 9.86 18.93; H97 5.72 9.87 20.02; H98 5.70 10.89 18.58; H99 6.49 9.32 18.53; C100 2.58 10.10 19.09; H101 2.61 10.18 20.18; H102 1.63 9.63 18.82; H103 2.57 11.12 18.68; C104 0.18 6.36 18.55; N105 0.15 7.52 17.67; C106 -0.70 8.49 18.32; H107 0.50 6.62 19.57; H108 0.90 5.62 18.19; H109 -0.82 5.88 18.65; H110 -0.76 9.43 17.74; H111 -0.36 8.77 19.33; H112 -1.75 8.13 18.48"}, "run_times": ["search for the step's paths with the learned potential PET-MAD and D3(BJ) (112 atoms): 3,415 s on 16 vCPUs (Intel Xeon).", "first guesses at the step's saddles with the learned potential PET-MAD and D3(BJ) (112 atoms): 706 s on 16 vCPUs (AMD EPYC).", "searches for saddles and their ends with a learned potential, and not DFT, 3 runs (112 atoms): 20 to 410 s each on one shared H100.", "turning groups about their bonds, with no energies: 2 s on 4 vCPUs (AMD EPYC).", "relaxations with a learned potential, and not DFT, 2 runs (112 atoms): 33 to 86 s each on one shared H100.", "checks of the proposed structures with the learned potential PET-MAD and D3(BJ), 2 runs (112 atoms): 11 to 185 s each on 8 vCPUs (AMD EPYC).", "r²SCAN+rVV10 relaxation in our DFT code, with the learned potential PET-MAD choosing the steps, 9 runs (90 to 112 atoms): 47 to 213 s each on 16 vCPUs (AMD EPYC, Intel Xeon).", "r²SCAN+rVV10 single point in our DFT code, with a search for lower electronic states, 15 runs (90 to 112 atoms): 68 to 262 s each on 16 vCPUs (AMD EPYC, Intel Xeon).", "r²SCAN+rVV10 relaxation of a molecule in our DFT code, with the learned potential PET-MAD choosing the steps (22 atoms): 37 s on 8 vCPUs (AMD EPYC).", "r²SCAN+rVV10 single point of a molecule in our DFT code, with a search for lower electronic states (22 atoms): 52 s on 8 vCPUs (AMD EPYC).", "r²SCAN+rVV10 search for saddles and their ends in our DFT code, with the learned potential PET-MAD choosing the steps, 2 runs (112 atoms): 1,604 to 2,144 s each on 16 vCPUs (AMD EPYC, Intel Xeon).", "search for the lowest product with the learned potential PET-MAD and D3(BJ) (112 atoms): 408 s on 16 vCPUs (AMD EPYC).", "rev-vdW-DF2 single point in our DFT code, with a search for lower electronic states, 2 runs (90 to 112 atoms): 54 to 75 s each on 16 vCPUs (AMD EPYC).", "RPBE single point in our DFT code, with a search for lower electronic states, 2 runs (90 to 112 atoms): 50 to 74 s each on 16 vCPUs (AMD EPYC).", "HSE06-D3(BJ) single point in our DFT code, with a search for lower electronic states, 2 runs (90 to 112 atoms): 12 to 19 s each on one H200.", "ωB97M-V single point in our DFT code, with a search for lower electronic states, 2 runs (90 to 112 atoms): 27 to 34 s each on one H200.", "rev-vdW-DF2 single point of a molecule in our DFT code, with a search for lower electronic states (22 atoms): 30 s on 8 vCPUs (AMD EPYC).", "RPBE single point of a molecule in our DFT code, with a search for lower electronic states (22 atoms): 18 s on 8 vCPUs (AMD EPYC).", "HSE06-D3(BJ) single point of a molecule in our DFT code, with a search for lower electronic states (22 atoms): 15 s on one H200.", "ωB97M-V single point of a molecule in our DFT code, with a search for lower electronic states (22 atoms): 19 s on one H200.", "rev-vdW-DF2 single points on 2 structures in our DFT code, with a search for lower electronic states (112 atoms): 171 s on 16 vCPUs (Intel Xeon).", "RPBE single points on 2 structures in our DFT code, with a search for lower electronic states (112 atoms): 103 s on 16 vCPUs (AMD EPYC).", "HSE06-D3(BJ) single points on 2 structures in our DFT code, with a search for lower electronic states (112 atoms): 40 s on one H200.", "ωB97M-V single points on 2 structures in our DFT code, with a search for lower electronic states (112 atoms): 75 s on one H200.", "r²SCAN+rVV10 force constants by finite differences in our DFT code, 5 runs (90 to 112 atoms): 365 to 8,928 s each on 16 vCPUs (AMD EPYC, AMD EPYC 9755, Intel Xeon).", "r²SCAN+rVV10 force constants by finite differences in our DFT code (22 atoms): 278 s on 8 vCPUs (AMD EPYC).", "rev-vdW-DF2 single points on 3 structures in our DFT code, with a search for lower electronic states (112 atoms): 537 s on 16 vCPUs (Intel Xeon).", "RPBE single points on 3 structures in our DFT code, with a search for lower electronic states (112 atoms): 215 s on 16 vCPUs (AMD EPYC).", "HSE06-D3(BJ) single points on 3 structures in our DFT code, with a search for lower electronic states (112 atoms): 954 s on 16 vCPUs (Intel Xeon).", "ωB97M-V single points on 3 structures in our DFT code, with a search for lower electronic states (112 atoms): 3,141 s on 16 vCPUs (Intel Xeon)."]}